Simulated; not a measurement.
{"title": "Co-reactant's ligand exchange, on β-Si₃N₄(0001) with 6.0 NH₂ and 6.0 NH per nm²: first SiMe₂Cl₂ binds at N–H and loses Cl as HCl; and in this step NH₃ replaces the grafted group's Cl with NH₂, releasing HCl", "sort": "co-reactant's ligand exchange", "process": "Steps of this sort occur in a co-reactant's half-cycle of atomic layer deposition. These molecules and this surface are one of many combinations that were calculated for comparison, and need not be a working process.", "equation": "N–SiMe₂Cl* + NH₃ → N–SiMe₂(NH₂)* + HCl", "notation": "A star marks what is bound to the surface. The atoms before a grafted atom count the surface's hydrogens that its ligands have taken, and it may be bonded to more. Me is methyl.", "surface": "β-Si₃N₄(0001) with 6.0 NH₂ and 6.0 NH per nm², carrying the product of N–H* + SiMe₂Cl₂ → N–SiMe₂Cl* + HCl. Its Si atom is bonded to one NH of the face's own", "molecules": ["SiMe₂Cl₂, dichlorodimethylsilane", "NH₃, ammonia", "HCl, hydrogen chloride"], "series": [{"series": "on several surfaces: first SiMe₂Cl₂ binds at X–H and loses Cl as HCl; and in this step NH₃ replaces the grafted group's Cl with NH₂, releasing HCl", "what_changes": "the surface", "here": "β-Si₃N₄(0001) with 6.0 NH₂ and 6.0 NH per nm²"}, {"series": "on β-Si₃N₄(0001) with 6.0 NH₂ and 6.0 NH per nm²: first SiMe₂L₂ binds at N–H and loses L as HL; and in this step NH₃ replaces the grafted group's L with NH₂, releasing HL", "what_changes": "the ligand L", "here": "Cl"}, {"series": "on β-Si₃N₄(0001) with 6.0 NH₂ and 6.0 NH per nm²: first a precursor of Si binds at N–H and loses Cl as HCl; and in this step NH₃ replaces the grafted group's Cl with NH₂, releasing HCl", "what_changes": "the rest of the precursor", "here": "SiMe₂Cl₂"}], "method": {"slab": "The slab was cut from the bulk crystal, with five atomic planes. Its lowest layers are held at the bulk's places, and their cut bonds are capped with H. Its top was annealed with the learned potential PET-MAD-S 1.6, and r²SCAN+rVV10 then chose among several forms. The cell has r²SCAN+rVV10's own lattice constants. The crystal's own narrow channels run straight through the slab, to its held back. For this record DFT relaxed all but the 60 held atoms of the slab's 168 (Si₄₆C₂H₅₀N₆₉Cl), in a periodic cell of 13.16 by 13.16 Å at 120° (1.50 nm²) that is 27.5 Å high. Any DFT that went into making the slab beforehand, as for its lattice constants, was done in our DFT code, another plane-wave PAW code.", "dft": "Plane-wave PAW DFT in VASP 6.6.1, with a cutoff of 500 eV, the Γ point alone, Gaussian smearing of 0.01 eV and a dipole correction. Each gas is one molecule in a box, at the same cutoff. The PAW datasets are VASP's C_GW_new, Cl_h, H_GW, N_GW_new and Si, whose projectors are applied in real space on slabs. Structures were converged on r²SCAN+rVV10's own forces, to 0.03 eV/Å unless a doubt says otherwise, by our optimiser, in which a learned potential only chooses the next point. Each energy is then a single point from a fresh start, with its total moment held at a whole number. Where a closed shell on a slab had orbitals that polarise easily, or a narrow gap, a start with opposed moments was tried too, and a triplet if that won, if the gap was narrow or, in r²SCAN+rVV10, if one atom had filled and empty levels close together. A molecule with a small gap was tried at other total moments. Other methods began from r²SCAN+rVV10's moments, and on a slab kept an open shell's total. The lowest state is given, and that search can miss a lower one. The values in HSE06-D3(BJ), rev-vdW-DF2 and RPBE are such single points on r²SCAN+rVV10's structures, and not those methods' own minima or saddles. RPBE has no dispersion term, so can put a state that dispersion binds, as it does a large adsorbed molecule, far too high. Short launches in RPBE start each run, seed its spins, and print the charges of r²SCAN+rVV10's orbitals, which they then hold still. Their energies and forces, of which VASP can warn, aren't used.", "search": "Paths were searched with the potential PET-MAD (PET-MAD-S 1.6, learned from r²SCAN without spin), with D3(BJ) added. From 4 choices of reacting atoms it relaxed 258 poses with the bonds half made, tried to climb from 33 of them to saddles, and drove the bonds from 20 other starts, and found 28 paths, repeats included. The choices were of these sorts: at the grafted Si, with the molecule's hydrogen going straight to the Cl; at the grafted Si, with the proton brought to an NH bonded to two Si; at the grafted Si, with the proton brought to an NH₂ bonded to one Si. A second learned potential made 156 further searches for saddles and relaxed 200 poses of the adsorbed gas. The path that is given began as the second potential's proposal. 9 of the lowest paths were then tried in DFT. The record gives one that runs downhill from the gas if there is one, and otherwise the lowest, preferring those without side reactions. Each saddle has a negative curvature in DFT, and was followed down on both sides. A lower path, or another reaction altogether, may exist. Any barrier between the gas and the path's start wasn't searched for in DFT.", "zero_point_terms": "They are harmonic, from the vibrations of 20 atoms at and around the reacting bonds, with all the others held. Each is for r²SCAN+rVV10's own states, and needn't suit a method whose value is between others. DFT's are from central differences of 0.03 Å, which soften the turning of an X–H, so that a free H₂'s or HF's reads up to about 200i cm⁻¹. "}, "known_errors": ["This sort of step missed our check against measurements. Against 4 measured apparent activation energies, of silanes with silica's OH and of water with Al–CH₃, with zero-point terms added, r²SCAN+rVV10 was off by 0.27 eV on average (31% of their mean size), and too low in 2. On the same structures the error was 0.26 eV (30%) in HSE06-D3(BJ), 0.28 eV (33%) in rev-vdW-DF2, 0.48 eV (56%) in RPBE. Of 5 differences over 0.3 eV between those cases, r²SCAN+rVV10 had the right sign in 3, and was off by 0.45 eV (55%) on average. One reference was measured in supercritical CO₂, and one is our slope through two measured rates. No barrier of a metal precursor, or on a nitride, was checked. As a rough test of energies, one molecule's ligand exchanges in r²SCAN+rVV10 released this share of a whole cycle's measured heat, which includes the film's condensation: 72% for Al₂O₃. These checks, and any counts of repeated searches, are from calculations in our DFT code, another code. On our DFT code's structures for 81 cases, VASP's barriers and energies differed from that code's by a mean 0.016 eV in r²SCAN+rVV10 (1.4% of their mean size), by 0.009 eV or less in HSE06-D3(BJ) and RPBE (under 1%), and by 0.031 eV in rev-vdW-DF2 (3%). In the 38 quickest of 64 cases that were repeated whole, r²SCAN+rVV10's values differed by a median 0.013 eV (1%). But three of those searches ended with another path or site, and had values up to fourfold, or 1.5 eV, apart.", "In 97 random steps of this kind, searched with one potential, a second search with twice the tries found a path more than 0.1 eV lower, or one with no barrier, in 16, where barriers averaged 0.9 eV. Three slower ones hadn't ended, and neither search can find a mechanism that wasn't among its routes.", "In our DFT code, a finer k-mesh moved barriers and reaction energies by under 0.01 eV on average (under 1%), and by 0.17 eV at most.", "Energies are electronic ones, extrapolated to no smearing, with no zero-point, thermal or entropy terms and no spin–orbit coupling. They hold for this slab and coverage, and the slab's size wasn't varied for this case."], "doubts": ["Some of these results are doubtful; see the notes after them."], "reacting_bonds": {"site_and_mechanism": "at the grafted Si, with the proton brought to an NH bonded to two Si (as the search began, since a pair that it drew together doesn't meet on the path)", "bonds_to_form": ["Si159–N169"], "bonds_to_break": ["N169–H170", "Si159–Cl168"], "pairs_that_the_search_drew_together": ["H170–Cl168", "H170–N97"]}, "outcome": "Two saddles were found on the path. The path's largest rise is from the adsorbed complex to the products apart.", "values": [{"quantity": "barrier", "definition": "The energy of saddle 1 less that of the adsorbed complex. It's the path's largest rise from a minimum to a later saddle. The path itself starts 0.40 eV above the latter, and no barrier between those two was calculated.", "eV": {"r²SCAN+rVV10": 0.63, "HSE06-D3(BJ)": 0.66, "rev-vdW-DF2": 0.64, "RPBE": 0.89}, "agreement": "The slab's 3 methods with dispersion span 0.03 eV, or 5% of r²SCAN+rVV10's value.", "zero_point_term_to_add_eV": {"r²SCAN+rVV10": 0.09}}, {"quantity": "saddle's energy from the gas", "definition": "The energy of saddle 1 less that of the reactants apart. It's negative where the saddle lies below the gas's level.", "eV": {"r²SCAN+rVV10": 0.28, "HSE06-D3(BJ)": 0.3, "rev-vdW-DF2": 0.3, "RPBE": 0.84}, "agreement": "The slab's 3 methods with dispersion agree on the sign, and span 0.02 eV, or 7% of r²SCAN+rVV10's value. RPBE, without dispersion, has the same sign as r²SCAN+rVV10.", "zero_point_term_to_add_eV": {"r²SCAN+rVV10": 0.14}}, {"quantity": "reverse barrier, with further reactions", "definition": "The energy of saddle 1 less that of the path's end. It's the largest such rise on the way back from the path's end. It isn't that of the equation as written, since other bonds have changed too (in the path's end, N143–H170 formed).", "eV": {"r²SCAN+rVV10": 0.6, "HSE06-D3(BJ)": 0.64, "rev-vdW-DF2": 0.59, "RPBE": 0.71}, "agreement": "The slab's 3 methods with dispersion span 0.05 eV, or 8% of r²SCAN+rVV10's value.", "zero_point_term_to_add_eV": {"r²SCAN+rVV10": 0.03}}, {"quantity": "largest rise", "definition": "Each method's own largest rise from one state to a later one, between the reactants and the products, among the states that it calculated. In r²SCAN+rVV10 it's from the adsorbed complex to the products apart.", "eV": {"r²SCAN+rVV10": 1.13, "HSE06-D3(BJ)": 1.15, "RPBE": 0.89}, "zero_point_term_to_add_eV": {"r²SCAN+rVV10": -0.15}}, {"quantity": "adsorption energy", "definition": "The energy of the adsorbed complex less that of the reactants apart. It's negative where the gas binds, before it reacts. Only places near the reacting sites were searched.", "eV": {"r²SCAN+rVV10": -0.35, "HSE06-D3(BJ)": -0.35, "rev-vdW-DF2": -0.34, "RPBE": -0.04}, "agreement": "The slab's 3 methods with dispersion agree on the sign, and span 0.01 eV, or 3% of r²SCAN+rVV10's value. RPBE, without dispersion, has the same sign as r²SCAN+rVV10.", "zero_point_term_to_add_eV": {"r²SCAN+rVV10": 0.05}}, {"quantity": "reaction energy", "definition": "The energy of the products apart less that of the reactants apart. It's negative where the step releases energy. The surface after was relaxed from this path's end, and may not be in its lowest form.", "eV": {"r²SCAN+rVV10": 0.78, "HSE06-D3(BJ)": 0.8, "rev-vdW-DF2": 0.77, "RPBE": 0.78}, "agreement": "The slab's 3 methods with dispersion agree on the sign, and span 0.03 eV, or 4% of r²SCAN+rVV10's value. RPBE, without dispersion, has the same sign as r²SCAN+rVV10.", "zero_point_term_to_add_eV": {"r²SCAN+rVV10": -0.1}}, {"quantity": "reaction energy to the lowest product found", "definition": "The same equation's energy, to the lowest product of a separate search over sites and conformers, which a learned potential proposed and DFT relaxed. No path to that product was calculated. This case's series take this value. Its route or site, before it relaxed: at the grafted Si, with the molecule's hydrogen going straight to the Cl. In it Si159 is bonded to N134, N169, C160 and C164; N169 is bonded to H171, H172 and Si159.", "eV": {"r²SCAN+rVV10": 0.64, "HSE06-D3(BJ)": 0.68, "rev-vdW-DF2": 0.64, "RPBE": 0.66}, "agreement": "The slab's 3 methods with dispersion agree on the sign, and span 0.04 eV, or 6% of r²SCAN+rVV10's value. RPBE, without dispersion, has the same sign as r²SCAN+rVV10."}, {"quantity": "reaction energy before anything leaves, with further reactions", "definition": "The energy of the path's end less that of the reactants apart. At the path's end the acid is a salt, with its proton on N143, 3.4 Å from the halide. It isn't that of the equation as written, since other bonds have changed too (in the path's end, N143–H170 formed).", "eV": {"r²SCAN+rVV10": -0.32, "HSE06-D3(BJ)": -0.34, "rev-vdW-DF2": -0.29, "RPBE": 0.13}, "agreement": "The slab's 3 methods with dispersion agree on the sign, and span 0.05 eV, or 16% of r²SCAN+rVV10's value. RPBE, without dispersion, has the opposite sign to r²SCAN+rVV10.", "zero_point_term_to_add_eV": {"r²SCAN+rVV10": 0.1}}, {"quantity": "desorption energy of what leaves, with further reactions", "definition": "The energy of the products apart less that of the path's end. It includes the surface's relaxation afterwards, and no barrier to it was searched for. At the path's end the acid is a salt, with its proton on N143, 3.4 Å from the halide. It isn't that of the equation as written, since other bonds have changed too (in the path's end, N143–H170 formed).", "eV": {"HSE06-D3(BJ)": 1.14, "rev-vdW-DF2": 1.06, "RPBE": 0.65}, "zero_point_term_to_add_eV": {"r²SCAN+rVV10": -0.21}}], "rate_constants": {"about": "log₁₀ of rates in s⁻¹ over one saddle at one site, by harmonic transition-state theory. Each takes its method's energies, and r²SCAN+rVV10's quantum vibrations of the atoms that the zero-point terms cover, with those under 50 cm⁻¹ raised to that. The spread is that of the methods with dispersion. It isn't the whole error, since tunnelling, other paths, anharmonic motion and the other atoms' entropy are left out. None is given where a barrier is too low for the theory, or from a molecule that the method binds by under 3kT. They haven't been checked against measurements, and aren't rates of growth or etching.", "tables": [{"of": "From the gas over saddle 1. It's for a free site and an ideal gas at 1 Torr, and holds while adsorbed molecules mostly desorb again. None is given where they would mostly fill the site. The products lie above this saddle, so the whole step can be far slower.", "rates": [{"celsius": 100, "log10_per_second": {"r²SCAN+rVV10": -4.4, "HSE06-D3(BJ)": -4.7, "rev-vdW-DF2": -4.7, "RPBE": -12.0}, "spread_in_decades": 0.3}, {"celsius": 200, "log10_per_second": {"r²SCAN+rVV10": -3.3, "HSE06-D3(BJ)": -3.6, "rev-vdW-DF2": -3.6, "RPBE": -9.4}, "spread_in_decades": 0.3}, {"celsius": 300, "log10_per_second": {"r²SCAN+rVV10": -2.7, "HSE06-D3(BJ)": -2.9, "rev-vdW-DF2": -2.9, "RPBE": -7.6}, "spread_in_decades": 0.2}, {"celsius": 400, "log10_per_second": {"r²SCAN+rVV10": -2.2, "HSE06-D3(BJ)": -2.4, "rev-vdW-DF2": -2.4, "RPBE": -6.4}, "spread_in_decades": 0.2}]}, {"of": "From the adsorbed complex over saddle 1. The molecule can desorb instead, so this doesn't rank gases by how readily they react. The products lie above this saddle, so the whole step can be far slower.", "rates": [{"celsius": 100, "log10_per_second": {"r²SCAN+rVV10": 0.8, "HSE06-D3(BJ)": 0.4, "rev-vdW-DF2": 0.6, "RPBE": null}, "spread_in_decades": 0.4}, {"celsius": 200, "log10_per_second": {"r²SCAN+rVV10": 2.6, "HSE06-D3(BJ)": 2.3, "rev-vdW-DF2": 2.5, "RPBE": null}, "spread_in_decades": 0.3}, {"celsius": 300, "log10_per_second": {"r²SCAN+rVV10": 3.8, "HSE06-D3(BJ)": 3.5, "rev-vdW-DF2": 3.6, "RPBE": null}, "spread_in_decades": 0.3}, {"celsius": 400, "log10_per_second": {"r²SCAN+rVV10": 4.6, "HSE06-D3(BJ)": 4.3, "rev-vdW-DF2": 4.5, "RPBE": null}, "spread_in_decades": 0.3}]}]}, "notes": ["Where two minima follow each other on the path, the saddle between them wasn't located. They can differ in conformation or in bonding.", "HSE06-D3(BJ)'s exact exchange is on VASP's coarser grid (PRECFOCK = Fast). "], "states": {"about": "All of these are r²SCAN+rVV10's, unless a key names another method. An atom's number is its place in the cell, and a bonded neighbour is any atom within about 1.3 times the sum of the covalent radii, which at a saddle can be a mere contact. Energies count from the surface before the step, with any arriving gas far away. An imaginary wavenumber is from DFT's curvature along a direction that the optimiser's model gave, so its size is roughly a lower limit. Stiff vibrations are the harmonic ones above 1300 cm⁻¹, of the atoms around the reacting bonds alone. A slab's gap and edges are those of the whole thin slab at its k-points, surface states and underside included, so they aren't the material's own. Where a molecule has no bound empty level, its LUMO is a state of its box. The dipole is the whole cell's, and is positive where its positive end is on top. Bader's charges are from VASP's smooth valence density, in basins that critic2 found, and in tests lay up to 0.23 e from those of our DFT code (about 6% of Si's, and 10% of H's). ", "in_order": [{"state": "the surface before the step", "is": "a minimum", "lengths_Å": {"Si159–Cl168": 2.11}, "bonded_neighbours_Å": {"N97": "H130 1.02, Si70 1.71, Si86 1.71", "Si159": "N134 1.69, C164 1.86, C160 1.86, Cl168 2.11", "Cl168": "Si159 2.11"}, "bader_charges_e": {"N97": -2.02, "Si159": 2.89, "Cl168": -0.79}, "gap_eV": {"r²SCAN+rVV10": 3.87, "HSE06-D3(BJ)": 4.33}, "band_edges_from_the_vacuum_eV": {"r²SCAN+rVV10": {"highest_filled": -4.56, "lowest_empty": -0.69}, "HSE06-D3(BJ)": {"highest_filled": -5.19, "lowest_empty": -0.86}}, "dipole_e_Å": 0.49}, {"state": "the arriving gas", "is": "a molecule of NH₃", "lengths_Å": {"N169–H170": 1.01}, "stiff_vibrations_per_cm": [1663, 1665, 3449, 3570, 3574], "bonded_neighbours_Å": {"N169": "H171 1.01, H170 1.01, H172 1.01", "H170": "N169 1.01"}, "bader_charges_e": {"N169": -1.23, "H170": 0.41}, "homo_lumo_gap_eV": {"r²SCAN+rVV10": 6.21, "HSE06-D3(BJ)": 6.75}}, {"state": "the adsorbed complex", "is": "a minimum off the path, the lowest that was found with the gas whole, which may lie at another site", "energy_eV": -0.35, "lengths_Å": {"N169–H170": 1.02, "N169–H154": 2.18, "H170–N142": 2.45}, "bonded_neighbours_Å": {"N142": "H148 1.01, H146 1.02, Si89 1.73", "H154": "N151 1.02", "N169": "H171 1.01, H172 1.02, H170 1.02", "H170": "N169 1.02"}, "bader_charges_e": {"N142": -1.66, "H154": 0.47, "N169": -1.25, "H170": 0.43, "sum over the atoms from the gas": 0.01}, "gap_eV": {"r²SCAN+rVV10": 3.81, "HSE06-D3(BJ)": 4.26}, "dipole_e_Å": 0.54}, {"state": "the path's start", "is": "a minimum", "energy_eV": 0.05, "lengths_Å": {"Si159–N169": 2.05, "N169–H170": 1.03, "Si159–Cl168": 2.33, "H170–Cl168": 4.8, "H170–N97": 3.55}}, {"state": "saddle 1", "is": "a saddle", "energy_eV": 0.28, "lengths_Å": {"Si159–N169": 1.89, "N169–H170": 1.05, "Si159–Cl168": 3.44, "H170–Cl168": 5.59, "H170–N97": 3.59}, "angles_deg": {"H170–N169–Si159": 107, "Cl168–Si159–N169": 161}, "bonded_neighbours_Å": {"N97": "H130 1.03, Si70 1.71, Si86 1.72", "Si159": "N134 1.72, N169 1.89, C164 1.85, C160 1.86", "Cl168": "none", "N169": "H172 1.02, H170 1.05, H171 1.05, Si159 1.89", "H170": "N169 1.05"}, "bader_charges_e": {"N97": -2.02, "Si159": 2.9, "Cl168": -0.82, "N169": -1.53, "H170": 0.52}, "gap_eV": {"r²SCAN+rVV10": 3.96, "HSE06-D3(BJ)": 4.44}, "dipole_e_Å": -0.08}, {"state": "intermediate 1", "is": "a minimum", "energy_eV": -0.01, "lengths_Å": {"Si159–N169": 1.86, "N169–H170": 1.05, "Si159–Cl168": 5.21, "H170–Cl168": 6.49, "H170–N97": 3.38}}, {"state": "intermediate 2", "is": "a minimum", "energy_eV": -0.13, "lengths_Å": {"Si159–N169": 1.83, "N169–H170": 1.11, "Si159–Cl168": 5.58, "H170–Cl168": 3.48, "H170–N97": 3.15}}, {"state": "saddle 2", "is": "a saddle", "energy_eV": -0.11, "lengths_Å": {"Si159–N169": 1.81, "N169–H170": 1.24, "Si159–Cl168": 5.56, "H170–Cl168": 3.43, "H170–N97": 3.01}, "angles_deg": {"H170–N169–Si159": 117, "Cl168–Si159–N169": 23}, "imaginary_wavenumber_per_cm": 612, "bonded_neighbours_Å": {"N97": "H130 1.02, Si70 1.71, Si86 1.71", "Si159": "N134 1.70, N169 1.81, C160 1.85, C164 1.86", "Cl168": "none", "N169": "H172 1.02, H171 1.04, H170 1.24, Si159 1.81", "H170": "N169 1.24"}, "bader_charges_e": {"N97": -2.01, "Si159": 2.94, "Cl168": -0.83, "N169": -1.59, "H170": 0.52}, "gap_eV": {"r²SCAN+rVV10": 4.1, "HSE06-D3(BJ)": 4.66}, "dipole_e_Å": -0.17}, {"state": "the path's end", "is": "a minimum", "energy_eV": -0.32, "lengths_Å": {"Si159–N169": 1.75, "N169–H170": 1.9, "Si159–Cl168": 5.76, "H170–Cl168": 3.39, "H170–N97": 2.73}, "bonded_neighbours_Å": {"N97": "H130 1.02, Si70 1.71, Si86 1.72", "Si159": "N134 1.72, N169 1.75, C160 1.86, C164 1.86", "Cl168": "none", "N169": "H172 1.02, H171 1.02, Si159 1.75", "H170": "N143 1.05"}, "bader_charges_e": {"N97": -2.02, "Si159": 2.95, "Cl168": -0.8, "N169": -1.66, "H170": 0.54}, "gap_eV": {"r²SCAN+rVV10": 4.16, "HSE06-D3(BJ)": 4.76}, "dipole_e_Å": -0.27, "other_bonds_since_the_reactants": "N143–H170 formed"}, {"state": "the surface after the step", "is": "a minimum", "lengths_Å": {"Si159–N169": 1.73}, "bonded_neighbours_Å": {"N97": "H130 1.02, Si70 1.70, Si86 1.71", "Si159": "N134 1.71, N169 1.73, C160 1.87, C164 1.87", "N169": "H172 1.01, H171 1.01, Si159 1.73"}, "bader_charges_e": {"N97": -2.02, "Si159": 2.97, "N169": -1.67}, "gap_eV": {"r²SCAN+rVV10": 3.77, "HSE06-D3(BJ)": 4.22}, "band_edges_from_the_vacuum_eV": {"r²SCAN+rVV10": {"highest_filled": -4.42, "lowest_empty": -0.65}, "HSE06-D3(BJ)": {"highest_filled": -5.04, "lowest_empty": -0.82}}, "dipole_e_Å": 0.6}, {"state": "the leaving gas", "is": "a molecule of HCl", "lengths_Å": {"H170–Cl168": 1.28}, "stiff_vibrations_per_cm": [2971], "bonded_neighbours_Å": {"Cl168": "H170 1.28", "H170": "Cl168 1.28"}, "bader_charges_e": {"Cl168": -0.29, "H170": 0.29}, "homo_lumo_gap_eV": {"r²SCAN+rVV10": 7.8, "HSE06-D3(BJ)": 8.31}}]}, "structures": {"about": "Positions in Å of the reacting groups and the atoms that hold them, with the vacuum along +z. The slab is periodic in its plane, so two bonded atoms may be printed a cell apart. The minima and saddles are r²SCAN+rVV10's.", "the path's start": "Si70 -1.17 10.02 11.55; Si86 1.51 9.83 13.07; N97 -0.18 10.09 12.95; H130 -0.47 10.86 13.56; N134 1.89 8.95 14.50; N143 -2.16 8.61 14.47; Si159 1.44 9.11 16.18; C160 -0.09 10.06 16.80; C164 2.52 8.15 17.37; Cl168 -3.95 -0.33 16.60; N169 0.21 7.48 16.06; H170 -0.66 7.73 15.56; H171 0.55 6.63 15.59; H172 -0.07 7.21 17.00", "saddle 1": "Si70 -1.17 10.02 11.55; Si86 1.50 9.84 13.05; N97 -0.19 10.10 12.95; H130 -0.46 10.90 13.54; N134 1.87 8.93 14.47; N143 -2.12 8.58 14.48; Si159 1.24 8.98 16.07; C160 -0.07 10.18 16.61; C164 2.50 8.55 17.35; Cl168 -4.12 0.71 16.83; N169 0.14 7.45 16.06; H170 -0.75 7.71 15.57; H171 0.46 6.58 15.55; H172 -0.12 7.17 17.00", "saddle 2": "Si70 -1.16 10.02 11.55; Si86 1.51 9.81 13.03; N97 -0.17 10.07 12.94; H130 -0.46 10.82 13.57; N134 1.97 8.87 14.40; N143 -2.18 8.65 14.46; Si159 1.36 8.74 15.99; C160 0.90 10.35 16.77; C164 2.53 7.73 17.02; Cl168 -4.06 7.69 16.71; N169 -0.17 7.78 15.88; H170 -1.06 8.21 15.13; H171 0.04 6.84 15.51; H172 -0.67 7.65 16.77", "the path's end": "Si70 -1.16 10.02 11.55; Si86 1.52 9.81 13.04; N97 -0.18 10.04 12.95; H130 -0.48 10.77 13.60; N134 2.04 8.89 14.39; N143 -2.22 8.64 14.48; Si159 1.57 8.82 16.05; C160 1.19 10.48 16.81; C164 2.95 7.97 16.97; Cl168 -4.06 7.75 16.66; N169 0.08 7.91 16.10; H170 -1.27 8.42 14.86; H171 0.19 6.95 15.76; H172 -0.44 7.88 16.97"}, "notes_on_the_results": {"doubts": ["The path's start lies 0.40 eV above the adsorbed complex. No path up to it was converged, so a higher saddle may lie there. Or a much easier way may start from that complex.", "By the path's end, N143–H170 formed too. The equation doesn't show that, and the energies include it."]}, "run_times": ["search for the lowest product with the learned potential PET-MAD and D3(BJ), 2 runs (170 to 172 atoms): 531 to 1,021 s each on 16 vCPUs (AMD EPYC).", "first guesses at the step's saddles with the learned potential PET-MAD and D3(BJ), 2 runs (170 to 172 atoms): 858 to 966 s each on 16 vCPUs (AMD EPYC).", "relaxations with a learned potential, and not DFT, 3 runs (168 to 172 atoms): 35 to 44 s each on one shared H100.", "checks of the proposed structures with the learned potential PET-MAD and D3(BJ), 3 runs (170 to 172 atoms): 46 to 461 s each on 8 vCPUs (AMD EPYC, Intel Xeon).", "search for the step's paths with the learned potential PET-MAD and D3(BJ) (172 atoms): 11,851 s on 16 vCPUs (AMD EPYC).", "searches for saddles and their ends with a learned potential, and not DFT, 3 runs (172 atoms): 44 to 425 s each on one shared H100.", "single points of a molecule or a capped cluster in HSE06-D3(BJ), ωB97M-V, r²SCAN+rVV10, in a triple-zeta basis, in PySCF (4 atoms): 7 s on 8 vCPUs (Intel Xeon)."]}